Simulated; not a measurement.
{"formula": "C7H13EuN2O12", "space_group": "P-1", "property": "band gap and magnetic moments under pressure", "method": {"name": "r²SCAN+rVV10, from cells of slightly less and more volume with the shape and atoms relaxed, at 0 K", "program": "dft", "known_error": "In our tests of r²SCAN on nine mostly stiff crystals without moments, the gap's dE/d ln V was on average 1.0 eV from the measured one and its dE/dP 7 meV per GPa, though a soft crystal's error per GPa can be many times that, and those tests say nothing of a magnet's slopes."}, "notes": ["The remaining notes are on the crystal's structure and ground state.", "r²SCAN puts Eu's filled 4f levels too high, which narrows the gap of a compound of divalent Eu or closes it, and its volume can be 5% too small. It also binds trivalent Eu too weakly, by about 0.6 eV for each Eu atom beyond its usual error, in our test against measurement.", "Beside the open 4f shell of trivalent Ce, Eu or Yb, the gap in r²SCAN+rVV10 usually opens at the 4f levels, and was 4 to 8 times too narrow in our tests on five oxides.", "r²SCAN+rVV10 can choose the wrong magnetic order, or give one to a crystal that really has none."], "caution": "The crystal's structure or ground state is in some doubt; see the notes after the results.", "values": {"gap_slope_with_pressure_meV_per_GPa": null, "gap_slope_with_log_volume_eV": null, "least_direct_gap_slope_with_log_volume_eV": null, "log_moment_slope_with_log_volume": null, "hydrostatic_bulk_modulus_GPa": null}, "structure": {"cell": {"a": 9.314, "b": 10.958, "c": 13.433, "alpha": 89.04, "beta": 87.91, "gamma": 67.26}, "sites": [["N", "2i", 0.0965, 0.3509, 0.3708], ["N", "2i", 0.0987, 0.3431, 0.873], ["N", "2i", 0.2202, 0.5711, 0.1138], ["N", "2i", 0.222, 0.5655, 0.6302], ["H", "2i", 0.0712, 0.0235, 0.1183], ["H", "2i", 0.0756, 0.0162, 0.6166], ["H", "2i", 0.107, 0.1523, 0.1159], ["H", "2i", 0.1127, 0.1439, 0.6179], ["H", "2i", 0.177, 0.744, 0.3805], ["H", "2i", 0.1865, 0.7641, 0.6302], ["H", "2i", 0.1884, 0.7316, 0.8762], ["H", "2i", 0.188, 0.7684, 0.112], ["H", "2i", 0.2109, 0.8734, 0.383], ["H", "2i", 0.2233, 0.8601, 0.874], ["H", "2i", 0.3095, 0.9789, 0.1895], ["H", "2i", 0.3116, 0.9657, 0.6874], ["H", "2i", 0.3198, 0.9721, 0.0399], ["H", "2i", 0.3265, 0.9678, 0.5354], ["H", "2i", 0.3763, 0.7037, 0.2874], ["H", "2i", 0.3881, 0.6959, 0.4729], ["H", "2i", 0.3935, 0.5844, 0.7008], ["H", "2i", 0.3978, 0.6757, 0.7878], ["H", "2i", 0.4023, 0.6887, 0.9714], ["H", "2i", 0.4033, 0.9601, 0.2849], ["H", "2i", 0.4062, 0.9492, 0.7821], ["H", "2i", 0.4197, 0.5712, 0.5404], ["H", "2i", 0.4238, 0.5775, 0.0501], ["H", "2i", 0.4413, 0.5657, 0.232], ["H", "2i", 0.4498, 0.9323, 0.9566], ["H", "2i", 0.4646, 0.9241, 0.4569], ["Eu", "2i", 0.3922, 0.2738, 0.3714], ["Eu", "2i", 0.396, 0.2646, 0.8721], ["C", "2i", 0.0079, 0.4792, 0.3716], ["C", "2i", 0.0113, 0.4717, 0.874], ["C", "2i", 0.0308, 0.2632, 0.3715], ["C", "2i", 0.0319, 0.2559, 0.8769], ["C", "2i", 0.0988, 0.5669, 0.3727], ["C", "2i", 0.1036, 0.5581, 0.8679], ["C", "2i", 0.1304, 0.6938, 0.6295], ["C", "2i", 0.1299, 0.6996, 0.1159], ["C", "2i", 0.1411, 0.1209, 0.3726], ["C", "2i", 0.1425, 0.1131, 0.8725], ["C", "2i", 0.1517, 0.4839, 0.1198], ["C", "2i", 0.1548, 0.4772, 0.6284], ["C", "2i", 0.2583, 0.3382, 0.1206], ["C", "2i", 0.26, 0.3316, 0.6232], ["O", "2i", 0.0274, 0.6894, 0.367], ["O", "2i", 0.0328, 0.6811, 0.8672], ["O", "2i", 0.0862, 0.0336, 0.3732], ["O", "2i", 0.0891, 0.025, 0.8712], ["O", "2i", 0.1552, 0.0562, 0.113], ["O", "2i", 0.1602, 0.048, 0.6119], ["O", "2i", 0.2443, 0.5079, 0.3793], ["O", "2i", 0.2497, 0.4985, 0.8633], ["O", "2i", 0.2615, 0.7761, 0.3869], ["O", "2i", 0.274, 0.7631, 0.8787], ["O", "2i", 0.2843, 0.1013, 0.3725], ["O", "2i", 0.285, 0.2822, 0.5379], ["O", "2i", 0.286, 0.0937, 0.8693], ["O", "2i", 0.2867, 0.2785, 0.0394], ["O", "2i", 0.31, 0.2891, 0.203], ["O", "2i", 0.3125, 0.2725, 0.702], ["O", "2i", 0.4064, 0.9057, 0.7197], ["O", "2i", 0.4077, 0.9221, 0.2196], ["O", "2i", 0.4227, 0.9055, 0.0209], ["O", "2i", 0.4302, 0.9007, 0.5202], ["O", "2i", 0.4386, 0.6552, 0.229], ["O", "2i", 0.4615, 0.6369, 0.5213], ["O", "2i", 0.4625, 0.6186, 0.7329], ["O", "2i", 0.4747, 0.633, 0.021]], "relaxed_in": "r²SCAN+rVV10", "starting_structure": "a measured one from the Crystallography Open Database"}, "ground_state": {"method": "r²SCAN+rVV10", "program": "dft", "energy_above_hull_meV_per_atom": 113, "band_gap_eV": 0.38, "magnetic_order": "ferromagnetic", "kind_of_order_is_decided_in_this_method": false}, "notes_on_the_results": {"notes": ["Under pressure the structure rearranges, with atoms moving by up to 0.10 Å, so the numbers that follow may be far off, and don't count as results. With 1% less and more volume (steps of 0.01 in ln V), and the shape and atoms relaxed, in the same magnetic order, the pressure changes by +0.28 and −0.29 GPa, which is a bulk modulus of 28.7 GPa. Each 1% of volume changes a by 0.28%, b by 0.23% and c by 0.54%, and the angles too. The r²SCAN+rVV10 gap changes by +34 meV when squeezed and by −31 meV when stretched, so dE/d ln V is −3.25 eV and dE/dP is 113.5 meV per GPa. The gap stays direct, so the least direct gap has nearly the same slope. The integral of the spin density's size, which is 0.18 μB per atom, changes by −0.07% when squeezed and by +0.10% when stretched, so d ln m/d ln V is 0.08. The net moment doesn't change.", "The remaining notes are on the crystal's structure and ground state.", "The crystal's relaxation began in space group P2_1/m with 70 atoms in the primitive cell, and didn't keep that symmetry.", "Its Eu has a moment of about 6 μB, which marks it as trivalent, or nearly so. The real trivalent ion has no moment in its ground state, since its orbital moment, which is left out here, cancels its spin. r²SCAN+rVV10 also puts its one empty majority-spin 4f level at or just above the Fermi level, which closes any real gap or makes it far too narrow.", "The magnetic order is undecided, since the lowest states are too close to rank with confidence."]}, "run_times": {"this_property": ["r²SCAN+rVV10 relaxation in a fixed cell, 11 runs (140 atoms, 48 k-points, spin-polarised): from 10 min (4 steps) to 28 min (9 steps) on 16 vCPUs (AMD EPYC), summing to 3.3 h.", "r²SCAN+rVV10 single point with band energies, 3 runs (140 atoms, 48 k-points, spin-polarised): from 4.2 min (bands at 36 k-points) to 5.7 min (bands at 43 k-points) on 16 vCPUs (AMD EPYC), summing to 15 min.", "Together these used 57 vCPU-hours."]}}